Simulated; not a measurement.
{"fragment": "Co(CO)3(NO)", "formula": "CoC3NO4", "covered_by": "Cl*, 8 in the cell, or 6.8 a nm²", "face": "CoSi(100)", "about": "Part of a network of reactions for the thermal atomic layer deposition of CoSi on itself. The slab was cut from the crystal at rev-vdW-DF2's lattice (a = 4.419 Å), and is 7.5 Å thick, with its lowest 50% of atoms held and Co and Si outermost. In rev-vdW-DF2 it had the lowest surface energy, by only 1 to 3%, of 29 endings of 6 low-index faces that aren't polar, each in its smallest cell, at chemical potentials midway between those of the film's equilibria with its two neighbouring solids. In rev-vdW-DF2's tests of this slab with Cl, CO and an adatom, a finer k-mesh than the energies' moved an energy of adsorption by up to 0.008 eV (0.5%), a wider cell (where the site was the same) by 0.005 eV (0.3%), and more held layers by 0.01 eV (0.7%), where the percentages are of those energies' mean size. The clean slab has no moment in rev-vdW-DF2, but r²SCAN+rVV10 has a magnetic state that is 20 meV an atom lower, which isn't used.", "method": "Plane-wave PAW DFT in our DFT code. rev-vdW-DF2 made the structures and vibrations, from starts that learned potentials proposed, and r²SCAN+rVV10, optB88-vdW and RPBE are single points on those structures. optB88-vdW is close kin to rev-vdW-DF2, so their agreement shows little. RPBE has no dispersion, so it binds large fragments too weakly, to the slab and to each other. A star marks what is adsorbed. Energies are electronic, with no zero-point energy unless they say so. PET-MAD ran with D3 dispersion. The slab is Co48Si48, with its lowest 48 atoms held, in a cell of 1.17 nm² by 27.5 Å, with a dipole correction. Its k-mesh is 2×2 shifted for structures and 3×3 for energies, which are extrapolated from a Gaussian smearing of 0.2 eV. Each energy had a search for lower electronic states. rev-vdW-DF2's also tested for a magnet, and the other methods have spin only where it found one. In a bond or a structure the slab's atoms are marked (s) and the layer's (l), and z is from the slab's highest atom under the layer alone. Atoms count as bonded within 1.22 times the sum of their covalent radii plus 0.1 Å, and hollows of different stacking aren't told apart. Wavenumbers are with the slab held still, so by the reduced mass the stretch of a bond to one of its atoms is too low, by up to about half where that atom is much the lighter. The layer is held still too, so the stretch of a heavy atom's bond to one of its light atoms can be several times too low. The layer's copies are spectators, and whatever the equation names is added to them. Every structure has that same count, which stay whole on the slab but are arranged anew, and its energy is taken against the layer alone, as its own search arranged it, which needn't be the lowest way. What is added can squeeze the spectators into the rest of a small cell, which can cost more than on a wide face at this coverage. Only a metal atom that is added, bare or in a complex, may bond to spectators, and not if one of its ligands is their like. Any other bond to one counts as another species, and so as another step. Whether such a layer would form, or last at a process's temperature, isn't tested here.", "the_layer_alone_in_rev-vdW-DF2": {"copies_by_their_bonds": {"Cl to 1 Co and 1 Si": 4, "Cl to 1 Co": 2, "Cl to 1 Si": 2}}, "known_errors": ["Against 9 binding energies of H, O and small molecules on Ru, Rh and Ir, derived from measurements, the mean absolute error was 0.33 eV (29% of the mean size) in rev-vdW-DF2, 0.49 (43%) in r²SCAN+rVV10, 0.33 (29%) in optB88-vdW and 0.29 (25%) in RPBE. In rev-vdW-DF2, all of them were too strong. RPBE's error is mostly that of NH₃ and two alkanes, which it binds too weakly or not at all. In rev-vdW-DF2, 7 differences between them of over 0.2 eV (0.61 on average) were 25% off, and 100% had the right sign. So rev-vdW-DF2 missed our pass mark (0.2 eV and 25%, with differences under 50% off and 85% right in sign). Trends between faces are barely tested. No measured case had a halogen, a precursor or a large ligand, or was on Mo or a compound.", "In all 26 whole reactions that were checked against tabulated enthalpies (of metal halides, carbonyls and RuO₄), all four methods put the way from the gaseous precursor to the film too far uphill, by a mean 1.6 to 1.9 eV a molecule (47% to 57% of the mean size). Their spread doesn't show this error, and how it's shared among the steps is unknown.", "That check is of clean faces. Among spectators only two values were checked, water's binding among O on Ru and CO's barrier to burning among O on Rh (with 0.44 of a layer, against the measured 0.5), and the mean absolute error was 0.18 eV (20% of the mean size) in rev-vdW-DF2, 0.33 (37%) in r²SCAN+rVV10, 0.18 (21%) in optB88-vdW and 0.27 (30%) in RPBE. These are too few for a pass.", "A lower arrangement may exist. A fragment that is no step's reactant has seldom had such a start.", "Of 161 random states and tops on covered faces, a search twice as long from another seed found one lower by over 0.1 eV for 29 (18%), by 1.12 eV at most, and only a higher one for 25. It found one for 1 of the 2 that had none.", "In 14 random cases with no spin in the narrower cells, VASP's r²SCAN+rVV10 gave the saddles' heights over their two ends within 0.008 eV of this program's on average (1.0% of their mean size), and 0.04 eV at worst."], "search": "The learned potential PET-MAD relaxed 56 starts, and then 32 changes to the lowest. The starts brought the free molecule down onto the layer or into a hole in it, or took its poses from the clean face, so a lower form may lie behind a barrier. One more had DFT's state on the clean face, held while the spectators settled. Some were set aside, as it broke up (5 starts). Another learned potential relaxed the lowest again. DFT relaxed 5 of the proposed structures.", "reaction": "Co(CO)3(NO)(g) → Co(CO)3(NO)*", "its_energy_eV": {"covered": {"rev-vdW-DF2": -1.35, "r²SCAN+rVV10": -2.03, "optB88-vdW": -1.45, "RPBE": 1.41, "range": "3.44 eV, 221% of their mean size (0.68 eV without RPBE)", "signs": "differ, but only by RPBE's"}, "clean": {"rev-vdW-DF2": -1.92, "r²SCAN+rVV10": -2.33, "optB88-vdW": -1.93, "RPBE": -0.34}}, "rise_from_the_clean_face_eV": {"rev-vdW-DF2": 0.57, "r²SCAN+rVV10": 0.29, "optB88-vdW": 0.48, "RPBE": 1.75, "range": "1.46 eV, 189% of their mean size (0.28 eV without RPBE)", "signs": "agree"}, "entrance": {"about": "A rough estimate of what it costs to get through the layer. PET-MAD pressed the molecule through the layer onto the slab and lifted it off in several ways, and DFT relaxed only the highest point of the lowest one or two, with the height of its centre held and springs that keep its bonds from stretching far, which can raise it. A point whose layer then moved by over 0.8 Å is passed over, so the easiest way in may be lower. It lay 2.6 Å from the slab. That is no saddle, it includes any rearranging of the layer, and the factor has no entropy. In rev-vdW-DF2 it takes 0.7 eV/Å to hold it there, so it's on a steep slope, and the top lies elsewhere. The layer moved by up to 0.3 Å in that relaxation, so a point further in may lie higher.", "above_the_free_molecule_eV": {"r²SCAN+rVV10": 0.56, "optB88-vdW": 0.73, "RPBE": 2.61, "signs": "agree"}, "°C": [200, 300, 400], "log10_Boltzmann_factor": {"rev-vdW-DF2": [-8.7, -7.2, -6.1], "r²SCAN+rVV10": [-6.0, -4.9, -4.2], "optB88-vdW": [-7.8, -6.4, -5.5], "RPBE": [-27.8, -22.9, -19.5], "range": [21.8, 18.0, 15.3], "range_without_RPBE": [2.7, 2.3, 1.9]}}, "in_rev-vdW-DF2": {"bonded": "Co to 2 Co and 1 Si; C to 1 Co; N to 1 Co and 1 Si; O to 1 Co and 1 Si", "bonded_on_the_clean_face": "Co to 1 Co and 1 Si; C to 1 Co; N to 1 Co; O to 1 Si", "bonds_to_the_slab_Å": {"Co1–Si(s)": [2.4], "Co1–Co(s)": [2.53, 2.78], "C2–Co(s)": [1.78], "N8–Si(s)": [1.85], "N8–Co(s)": [1.87], "O9–Si(s)": [1.72], "O9–Co(s)": [1.99]}, "own_bonds_Å": {"C2–O3": 1.16, "Co1–C4": 1.76, "C4–O5": 1.15, "Co1–C6": 1.76, "C6–O7": 1.15, "Co1–N8": 1.93, "N8–O9": 1.56}, "bader_charge_e": -1.78, "bader_charges_e": {"Co1": 0.56, "C2": 0.83, "O3": -1.09, "C4": 0.96, "O5": -1.07, "C6": 1.01, "O7": -1.07, "N8": -0.91, "O9": -0.98}, "work_function_eV": {"the_layer_alone": 6.11, "with_it": 5.73}, "wavenumbers_cm-1": "22 70 92 100 115 125 134 157 164 329 342 371 380 414 425 444 454 489 510 524 559 580 610 727 1921 2016 2050", "to_the_nearest_spectators_Å": ["O9–Cl(l) 2.77", "O9–Cl(l) 3.02", "O5–Cl(l) 3.06"], "structure_Å": "Co1 0.00 0.00 1.39; C2 -1.81 1.59 1.49; O3 -1.92 2.16 2.50; C4 -1.09 -0.88 2.47; O5 -1.69 -1.34 3.33; C6 1.00 0.19 2.83; O7 1.63 0.25 3.79; N8 1.34 0.94 0.37; O9 2.63 0.06 0.40; Co(s) 0.31 0.38 -1.09; Si(s) -1.20 -1.24 -0.28; Co(s) -2.04 1.04 -0.19; Si(s) 2.28 2.53 0.48; Si(s) 2.43 -0.78 -1.10; Co(s) 4.24 1.03 -0.23; Cl(l) 3.89 1.99 1.92; Cl(l) 4.59 -1.58 2.01; Cl(l) -1.98 -3.83 1.59"}, "doubts": ["Some of these results are doubtful; see the notes after them."], "notes_on_the_results": {"doubts": ["Co(CO)3(NO)*, with the layer, moves an atom of the slab by about 1.05 Å, so it doesn't simply lie on the face as that was cut.", "Co(CO)3(NO)* is 0.64 eV higher in rev-vdW-DF2 in the lowest pose found with no bond past the usual limit.", "Co(CO)3(NO)* on the clean face has a pose 0.45 eV lower in rev-vdW-DF2 that counts as broken, though its Co–C distance is only 2.57 Å, so its energy depends on where a bond is taken to end.", "In rev-vdW-DF2 4 of 5 starts of Co(CO)3(NO)* on the clean face didn't stay as they were. The lowest of those became CoN(CO)2* + CO* + O*, 3.19 eV below the given state, which may be short-lived.", "On PET-MAD 12 of 112 starts of Co(CO)3(NO)* on the clean face broke up, so it may split as it lands. Its state is only the lowest that stayed whole."]}, "run_times": ["a search for a fragment's layers with the learned potential PET-MAD (114 atoms): 3,923 s on 16 vCPUs (AMD EPYC).", "anneals by molecular dynamics, and relaxations with a learned potential, and not DFT (104 atoms): 164 s on one shared H100.", "relaxations with a learned potential, and not DFT, 2 runs (104 to 113 atoms): 1 to 3 s each on one shared H100.", "rev-vdW-DF2 relaxation of a slab in our DFT code, 10 runs (104 to 113 atoms): 70 to 1,186 s each on 16 vCPUs (AMD EPYC, Intel Xeon).", "rev-vdW-DF2 single point on a slab in our DFT code, with a search for lower electronic states, 6 runs (104 to 113 atoms): 26 to 637 s each on 16 vCPUs (AMD EPYC, Intel Xeon).", "a search for a fragment's poses with the learned potential PET-MAD (105 atoms): 2,188 s on 16 vCPUs (AMD EPYC).", "a search for a fragment's poses among spectators with the learned potential PET-MAD, 2 runs (113 atoms): 1,436 to 1,676 s each on 16 vCPUs (AMD EPYC, Intel Xeon).", "a search for spectators' places around a held fragment with the learned potential PET-MAD (113 atoms): 178 s on 16 vCPUs (AMD EPYC).", "r²SCAN+rVV10 single point on a slab in our DFT code, with a search for lower electronic states, 4 runs (104 to 113 atoms): 163 to 402 s each on 16 vCPUs (AMD EPYC, Intel Xeon).", "optB88-vdW single point on a slab in our DFT code, with a search for lower electronic states, 3 runs (104 to 113 atoms): 53 to 349 s each on 16 vCPUs (AMD EPYC, Intel Xeon).", "RPBE single point on a slab in our DFT code, with a search for lower electronic states, 3 runs (104 to 113 atoms): 44 to 118 s each on 16 vCPUs (AMD EPYC, Intel Xeon).", "rev-vdW-DF2 force constants of an adsorbate by finite differences in our DFT code, 2 runs (113 atoms): 495 to 1,980 s each on 16 vCPUs (AMD EPYC, Intel Xeon).", "rev-vdW-DF2 relaxation with a molecule's height held in our DFT code, with the learned potential PET-MAD choosing the steps, 2 runs (113 atoms): 964 to 1,419 s each on 16 vCPUs (AMD EPYC).", "rev-vdW-DF2 single point on a slab in our DFT code, with a search for lower electronic states (113 atoms): 503 s on 32 vCPUs (AMD EPYC).", "optB88-vdW single point on a slab in our DFT code, with a search for lower electronic states (113 atoms): 566 s on 32 vCPUs (AMD EPYC).", "RPBE single point on a slab in our DFT code, with a search for lower electronic states (113 atoms): 1,072 s on 32 vCPUs (Intel Xeon)."]}